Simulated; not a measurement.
{"formula": "Ni3Co2Sb(PO4)6", "space_group": "P1", "property": "magnetic ground state among collinear orders", "method": {"name": "r²SCAN+U (U = 2.4 eV on Ni and 2.3 eV on Co)", "program": "dft", "known_error": "On oxides and halides with a U in our tests, it told rightly whether a magnet has a net moment or is an antiferromagnet in 158 of 184, missed measured ordered moments by 0.3 μB on average, and gave an order to 10 of 11 that really have none. Its competing phases and elements may have used any of our builds. Put on one zero, their energies agreed within 0.13 meV per atom in nine of ten, but about one magnetic run in fifty ended in another state."}, "notes": ["The moments are spins alone, and a site's is that within a sphere whose radius is about 0.4 of its atom's shortest bond.", "A label such as Ni1 counts that element's sites, in the structure's order.", "The values with spin–orbit coupling rest on a further run, with no atom moved and the spins started along c. All the others leave it out.", "With a U, an order of the d orbitals can distort a crystal far more than it really does."], "caution": "Some of these results are doubtful; see the notes after them.", "structure": {"cell": {"a": 8.395, "b": 8.463, "c": 8.467, "alpha": 60.43, "beta": 60.68, "gamma": 60.79}, "sites": [["Ni", "1a", 0, 0, 0], ["Ni", "1a", 0.2198, 0.2274, 0.2099], ["Ni", "1a", 0.4996, 0.5034, 0.5009], ["Co", "1a", 0.3561, 0.3622, 0.3597], ["Co", "1a", 0.8672, 0.8632, 0.8597], ["Sb", "1a", 0.716, 0.7246, 0.71], ["P", "1a", 0.1152, 0.406, 0.8079], ["P", "1a", 0.3124, 0.9097, 0.6015], ["P", "1a", 0.398, 0.818, 0.1099], ["P", "1a", 0.6064, 0.3126, 0.9049], ["P", "1a", 0.8091, 0.1195, 0.3907], ["P", "1a", 0.9044, 0.608, 0.3135], ["O", "1a", 0.05, 0.2466, 0.8595], ["O", "1a", 0.1101, 0.466, 0.2854], ["O", "1a", 0.1249, 0.899, 0.7745], ["O", "1a", 0.1844, 0.3881, 0.9542], ["O", "1a", 0.2419, 0.8355, 0.055], ["O", "1a", 0.2615, 0.4381, 0.6039], ["O", "1a", 0.2852, 0.1132, 0.4562], ["O", "1a", 0.3613, 0.9807, 0.1605], ["O", "1a", 0.3772, 0.7595, 0.5178], ["O", "1a", 0.4322, 0.6155, 0.2614], ["O", "1a", 0.4634, 0.2927, 0.1071], ["O", "1a", 0.4704, 0.8793, 0.6712], ["O", "1a", 0.5122, 0.3577, 0.765], ["O", "1a", 0.6009, 0.8073, 0.9374], ["O", "1a", 0.605, 0.2678, 0.4275], ["O", "1a", 0.6746, 0.4795, 0.8485], ["O", "1a", 0.7619, 0.5055, 0.3903], ["O", "1a", 0.7791, 0.129, 0.8912], ["O", "1a", 0.8073, 0.9486, 0.5935], ["O", "1a", 0.8343, 0.0532, 0.2424], ["O", "1a", 0.8708, 0.6823, 0.4671], ["O", "1a", 0.8863, 0.7756, 0.1273], ["O", "1a", 0.9407, 0.6055, 0.8017], ["O", "1a", 0.9679, 0.1858, 0.344]], "relaxed_in": "r²SCAN+U (U = 2.4 eV on Ni and 2.3 eV on Co)", "starting_structure": "a calculated one from the Materials Project"}, "values": {"magnetic_order": "ferrimagnetic", "kind_of_order_is_decided_in_this_method": false, "net_moment_μB_per_formula_unit": 1.0, "magnetisation_T": 0.027, "site_moments_μB": {"Ni1": -1.55, "Ni2": 1.85, "Ni3": -1.43, "Co1": -2.62, "Co2": 2.66, "O8": 0.1, "O4": 0.25, "O24": 0.16, "O2": 0.06, "O7": 0.04, "O11": 0.05, "O1": 0.04, "O20": 0.1, "O5": 0.14, "O17": 0.13, "O9": 0.05, "O13": 0.22, "O3": 0.05, "O18": 0.07, "O10": 0.07, "O15": 0.05}, "spin_polarisation_at_fermi_level_percent": -95, "whole_band_gap_of_the_insulating_spin_eV": 3.76, "with_spin_orbit": {"sizes_of_spin_moments_μB": {"Ni": {"from": 1.43, "to": 1.85}, "Co": 2.64, "O": {"from": 0.0, "to": 0.25}}, "net_spin_moment_μB_per_formula_unit": 1.0}, "without_it_on_the_same_k_points": {"sizes_of_spin_moments_μB": {"Ni": {"from": 1.43, "to": 1.85}, "Co": 2.64, "O": {"from": 0.0, "to": 0.25}}, "net_spin_moment_μB_per_formula_unit": 1.0}, "list_of_orders": [{"order": "the ground state's order (spins opposed in all of the Co2–Ni1 pairs at 2.81 Å, all of the Co1–Ni2 pairs at 2.89 Å, none of the Co1–Ni3 pairs at 2.92 Å and all of the Ni1–Ni2 pairs at 4.51 Å)", "energy_meV_per_magnetic_atom": -14.5}, {"order": "spins opposed in all of the Co2–Ni1 pairs at 2.81 Å, none of the Co1–Ni2 pairs at 2.89 Å, none of the Co1–Ni3 pairs at 2.92 Å and none of the Ni1–Ni2 pairs at 4.51 Å", "energy_meV_per_magnetic_atom": -11.0}, {"order": "spins opposed in none of the Co2–Ni1 pairs at 2.81 Å, all of the Co1–Ni2 pairs at 2.89 Å, none of the Co1–Ni3 pairs at 2.92 Å and all of the Ni1–Ni2 pairs at 4.51 Å", "energy_meV_per_magnetic_atom": -10.5}, {"order": "Co opposed to Ni (spins opposed in all of the Co2–Ni1 pairs at 2.81 Å, all of the Co1–Ni2 pairs at 2.89 Å, all of the Co1–Ni3 pairs at 2.92 Å and none of the Ni1–Ni2 pairs at 4.51 Å)", "energy_meV_per_magnetic_atom": -1.7}, {"order": "parallel spins", "energy_meV_per_magnetic_atom": 0}]}, "ground_state": {"method": "r²SCAN+U", "program": "dft", "energy_above_hull_meV_per_atom": 110}, "notes_on_the_results": {"notes": ["By their coarse meshes of k-points, the list's energies can be several meV off.", "The polarisation is averaged over about 0.1 eV, and is negative since it favours the minority spin.", "The crystal's relaxation began in space group R3 with 36 atoms in the primitive cell, and didn't keep that symmetry.", "The magnetic order is undecided, since the lowest states are too close to rank with confidence. One of them has a net moment of 5.0 μB per formula unit, and the values are for another. Spins are opposed in all of the Co2–Ni1 pairs at 2.81 Å and in all of the Co1–Ni2 pairs at 2.89 Å.", "This is the lowest state found from 56 collinear starts. The list's distances and energies, per Ni or Co atom, are from rougher runs with fewer k-points, on one structure close to the final one. With the two compared states relaxed and with the full k-points, this state lies 5.0 meV per Ni or Co atom below parallel spins. The list leaves out further states, from −2.2 up.", "The electrons with a U may settle in several states, and this is the lowest that a search found in this cell. The orbitals with a U have less symmetry than the starting structure, and the atoms were free to follow. A run that starts from free atoms' orbitals, with high parallel spins, ends instead in another metallic state. Before DFT's relaxation, which may have begun from a structure that a learned potential had relaxed, that lies 11 meV per atom above the lowest state that a search of the orbitals finds.", "It is a half-metal, with its gap in the majority spin. The polarisation's average reaches an edge of that gap, so the polarisation isn't a half-metal's 100% in the other spin, and the crystal may only be near one.", "The crystal comes out as a metal with its U, which suits insulators: a U favours moments, and an order of charges or orbitals that would open a gap can be missed."]}}